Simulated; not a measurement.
{"formula": "LiGeSe2", "space_group": "P-1", "property": "point defect", "of": {"defect": "S on Se's site", "site": ["Se", "2i", 0.2438, 0.0181, 0.7482]}, "method": {"name": "r²SCAN supercell at one k-point, searched from several starting structures in PBEsol, corrected for its size, and set against HSE06's band edges", "program": "VASP 6.6.1, with our DFT code for the band edges and the permittivity, and pydefect 0.10.1 for the correction"}, "notes": ["An electron that might trap itself beside it wasn't sought. Only the nearest neighbours are listed, so longer bonds may be left out.", "The remaining notes are on the crystal's structure and ground state.", "The gap in r²SCAN is typically 20 to 30% too narrow, by our tests."], "caution": "Some of these results are doubtful; see the notes after them.", "values": {"host_band_gap_eV": 2.06, "stable_charges": [0], "transition_levels": [], "formation_energy_with_fermi_level_at_valence_band_top_eV": {"0": 0.12}, "formation_energy_with_fermi_level_in_mid_gap_eV": 0.12, "growth_for_these_energies": {"favours_the_defect": "most", "chemical_potentials_from_elements_at_0_K_eV": {"S": -0.73, "Se": -0.48}, "in_equilibrium_with": ["elemental Ge", "solid GeSe₂ from the Materials Project", "solid Li₂GeSeS₂ from Alexandria"]}}, "structure": {"cell": {"a": 6.873, "b": 8.739, "c": 10.722, "alpha": 74.21, "beta": 76.09, "gamma": 68.93}, "sites": [["Li", "1a", 0, 0, 0], ["Li", "1f", 0.5, 0, 0.5], ["Li", "2i", 0.0093, 0.3525, 0.6913], ["Li", "2i", 0.4697, 0.3136, 0.176], ["Ge", "2i", 0.0405, 0.0275, 0.2948], ["Ge", "2i", 0.0521, 0.742, 0.5962], ["Ge", "2i", 0.0674, 0.616, 0.947], ["Se", "2i", 0.231, 0.3289, 0.4197], ["Se", "2i", 0.2391, 0.1417, 0.0957], ["Se", "2i", 0.2438, 0.0181, 0.7482], ["Se", "2i", 0.2605, 0.6643, 0.0712], ["Se", "2i", 0.2735, 0.5305, 0.7441], ["Se", "2i", 0.2945, 0.7849, 0.3965]], "relaxed_in": "r²SCAN", "starting_structure": "a measured one from the Crystallography Open Database"}, "ground_state": {"method": "r²SCAN", "program": "our DFT code", "energy_above_hull_meV_per_atom": 0, "magnetic_order": "none"}, "notes_on_the_results": {"notes": ["Charges from +2 to −2 were calculated, in a supercell of 72 atoms whose images lie 11.8 Å apart. There, at one mean-value k-point, away from Γ, VASP relaxed 18 defect structures with PBEsol, and then, with r²SCAN, the best at each charge that the defect held. A relaxation stops, often at its first step in the second functional, once it is predicted to gain under 4 meV more in the first or 8 meV in the second, and that gain is counted. One that runs out of steps may have up to 50 meV left. The size correction (after Kumagai and Oba) uses a static permittivity of 11 to 22 by axis. Of three sites it is on the one that is lowest at a charge of 0, by 0.01 and 0.06 eV in PBEsol. Its other charges were started only there, and on another site its levels may differ. Of the six sites that Se has, only three were calculated.", "Aligned by the mean electrostatic potential, HSE06's valence-band top lies 0.30 eV below r²SCAN's, and its conduction-band bottom 0.20 eV above r²SCAN's, whose gap is 1.56 eV with the supercell's settings. Unless it is said below, a deep level stays put while those edges move, so its depth changes by that edge's shift.", "At a charge of 0, it has 1 Ge at 2.16 Å and 1 Li at 2.70 Å, where Se had 1 Ge at 2.30 Å and 1 Li at 2.76 Å. At a charge of +1 the defect has the localised hole. It is shared by two Se, which close from 3.81 to 3.20 Å and hold 40% of its orbital each.", "At a charge of +2 it or the atoms near it can rearrange, but the best such structure that was found misses being stable by 0.02 eV where it comes nearest: it has 1 Se at 2.26 Å, 1 Ge at 2.32 Å and 1 Li at 2.67 Å, where Se had 1 Ge at 2.30 Å and 1 Li at 2.76 Å, and lies 0.8 Å off the site, and one Se atom has moved 0.8 Å towards the defect's site.", "The following capture's numbers are only for information, and aren't settled, since the energy of one of its two charges isn't. At a charge of +1 the defect can capture an electron from the conduction-band bottom, which frees 1.67 eV. The atoms then move, by 6.2 amu^½ Å in mass-weighted distance, and give 0.82 eV to phonons, so the emission peaks at 0.85 eV. Of that relaxation, 0.15 eV is the correction for the cell's size, mostly for the ions' polarisation beyond it. The motion and its forces are only those within the cell. By the forces that set off that motion, the phonons' mean energy is 24 meV, and so the Huang–Rhys factor is 35. That makes the band 0.33 eV wide at half its height in the cold, and 0.50 eV at 300 K. The two states' parabolas cross 0.22 eV up, which is the classical barrier to capture without light. Any error in HSE06's gap passes into these energies.", "A hole traps itself beside it by 0.40 eV, and in the perfect crystal by 0.41 eV, so the defect hardly binds it, and the energy and levels at a charge of +1 aren't counted.", "These numbers aren't settled, and are only for information. With the Fermi level at the valence-band top, the formation energy came out at −0.25 eV at a charge of +2 and −0.27 eV at +1. A localised carrier's energy is from an orbital of the distorted cell without it, and moves with its band edge from r²SCAN to HSE06. Counted from the valence-band top, the runs put the level (+1/0) at 0.40 eV."], "on_the_method": {"known_error": "This sort of defect wasn't checked systematically, but donors' levels deeper than 0.1 eV were 0.4 eV from measured ones on average, and anion vacancies' 0.6 eV; formation energies were 0.5 eV off for Schottky and Frenkel pairs, nearly all in halides, and a like calculation of neutral oxygen vacancies was 0.8 eV off."}}, "run_times": {"this_property": ["Our DFT code, r²SCAN single point (24 atoms, 18 k-points): 18 s on 4 vCPUs (AMD EPYC).", "Our DFT code, HSE06 single point with band energies (24 atoms, 18 k-points, bands at 4 k-points): 3.5 min on 32 vCPUs (AMD EPYC).", "Our DFT code, r²SCAN single point with band energies (24 atoms, 48 k-points, bands at 4 k-points): 17 s on 16 vCPUs (AMD EPYC).", "Our DFT code, r²SCAN DFPT Γ-point phonons, permittivity and Born charges with their ground state (24 atoms, 30 k-points, further k-points of its own for the field's response): 5.2 min on 16 vCPUs (AMD EPYC).", "Our DFT code, r²SCAN DFPT Γ-point phonons with their ground state (24 atoms, 120 k-points): 8.8 min on 16 vCPUs (AMD EPYC).", "pydefect, finite-size charge corrections, 24 runs: 2 to 5 s each on 4 vCPUs (AMD EPYC), summing to 77 s.", "Its runs, timed or not, include those on the perfect crystal, and any on an element, but not those behind its hull of competing phases."]}}